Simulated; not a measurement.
{"formula": "C12H9Cl3INO", "space_group": "P-1", "property": "relaxed structure and formation energy", "method": {"name": "r²SCAN+rVV10", "program": "dft", "known_error": "On molecular and organic crystals with hydrogen in our tests, none with a Hubbard U, it put 14 formation energies 0.1 eV per atom below their measured enthalpies, and made volumes 5% too small, on average. Its competing phases and elements may have used any of our builds. Put on one zero, their energies agreed within 0.13 meV per atom in nine of ten, but about one magnetic run in fifty ended in another state."}, "notes": ["The values with spin–orbit coupling rest on a further run, with no atom moved. All the others leave it out.", "The hull is built from a list of measured and predicted phases of these elements, in the same method. Most of those were relaxed by a learned potential and then loosely by DFT, which in a few left the potential's cell as it was.", "The formation energy leaves out zero-point energy, which matters with so much hydrogen, and in our tests those of compounds rich in N–H bonds lay 0.06 to 0.19 eV per atom below their measured enthalpies.", "The cohesive energy is relative to free atoms, and not to free molecules.", "An organic compound can lie far above the hull and still keep, since its bonds change only over high barriers.", "The groups are judged by their atoms' distances, and leave out bonds to metals.", "A label such as C1 counts that element's sites, in the structure's order.", "The formation energy is relative to graphite, H₂ molecules, O₂ molecules, N₂ molecules, solid I₂ and Cl₂ molecules.", "Our list of phases has no other structure of this formula, so none was compared.", "In a crystal of molecules, the gap in r²SCAN+rVV10 was typically 35 to 45% narrower than by G₀W₀ in our tests."], "structure": {"cell": {"a": 6.952, "b": 9.24, "c": 11.354, "alpha": 84.3, "beta": 79.21, "gamma": 77.04}, "sites": [["C", "2i", 0.045, 0.0975, 0.23], ["C", "2i", 0.0581, 0.7545, 0.944], ["C", "2i", 0.0672, 0.2114, 0.1414], ["C", "2i", 0.1015, 0.9842, 0.7694], ["C", "2i", 0.1414, 0.582, 0.5995], ["C", "2i", 0.145, 0.6579, 0.487], ["C", "2i", 0.2043, 0.8359, 0.9415], ["C", "2i", 0.2253, 0.9517, 0.8554], ["C", "2i", 0.2386, 0.4342, 0.6083], ["C", "2i", 0.248, 0.585, 0.3848], ["C", "2i", 0.3429, 0.3585, 0.5074], ["C", "2i", 0.3456, 0.4376, 0.3957], ["H", "2i", 0.0265, 0.1596, 0.4491], ["H", "2i", 0.0417, 0.6643, 0.0113], ["H", "2i", 0.0646, 0.6366, 0.6803], ["H", "2i", 0.1184, 0.0734, 0.7013], ["H", "2i", 0.1826, 0.2741, 0.139], ["H", "2i", 0.1772, 0.9641, 0.3587], ["H", "2i", 0.2497, 0.6431, 0.2971], ["H", "2i", 0.2944, 0.1011, 0.2989], ["H", "2i", 0.3382, 1.0162, 0.8545], ["O", "2i", 0.0512, 0.8009, 0.4725], ["N", "2i", 0.1604, 0.0706, 0.3225], ["I", "2i", 0.4032, 0.776, 0.0651], ["Cl", "2i", 0.2246, 0.3441, 0.7494], ["Cl", "2i", 0.462, 0.1746, 0.5196], ["Cl", "2i", 0.4717, 0.3511, 0.267]], "relaxed_in": "r²SCAN+rVV10", "before_relaxation": {"source": "a measured one from the Crystallography Open Database", "space_group": "P-1", "cell": {"a": 7.083, "b": 9.354, "c": 11.456, "alpha": 84.12, "beta": 79.56, "gamma": 76.55}, "sites": [["C", "2i", 0.0404, 0.0971, 0.2285], ["C", "2i", 0.0604, 0.7571, 0.9449], ["C", "2i", 0.0636, 0.2069, 0.1395], ["C", "2i", 0.1048, 0.9814, 0.7703], ["C", "2i", 0.1457, 0.5797, 0.5998], ["C", "2i", 0.1466, 0.6554, 0.4889], ["C", "2i", 0.2055, 0.8358, 0.9417], ["C", "2i", 0.2271, 0.9474, 0.8549], ["C", "2i", 0.2416, 0.4327, 0.6072], ["C", "2i", 0.2447, 0.5845, 0.387], ["C", "2i", 0.3409, 0.3593, 0.5074], ["C", "2i", 0.341, 0.4382, 0.3978], ["H", "2i", 0.0116, 0.1732, 0.4624], ["H", "2i", 0.0466, 0.6814, 0.0029], ["H", "2i", 0.0815, 0.627, 0.6682], ["H", "2i", 0.1193, 0.057, 0.7122], ["H", "2i", 0.1636, 0.2571, 0.1363], ["H", "2i", 0.172, 0.985, 0.353], ["H", "2i", 0.2456, 0.6348, 0.3126], ["H", "2i", 0.257, 0.099, 0.305], ["H", "2i", 0.3243, 0.9998, 0.8535], ["O", "2i", 0.0534, 0.7988, 0.474], ["N", "2i", 0.1541, 0.0693, 0.321], ["I", "2i", 0.4014, 0.7757, 0.0642], ["Cl", "2i", 0.2317, 0.3428, 0.7475], ["Cl", "2i", 0.4599, 0.1767, 0.5192], ["Cl", "2i", 0.4621, 0.3531, 0.2694]]}}, "values": {"formation_energy_eV_per_atom": -0.123, "energy_above_hull_meV_per_atom": 273, "cohesive_energy_eV_per_atom": 4.81, "band_gap_eV": 3.36, "gap_is_direct": false, "least_direct_gap_eV": 3.41, "density_g_per_cm3": 1.98, "volume_Å3_per_atom": 12.91, "magnetic_order": "none", "formation_energy_with_spin_orbit_eV_per_atom": -0.122, "band_gap_with_spin_orbit_eV": 3.34, "least_direct_gap_with_spin_orbit_eV": 3.38, "covalent_groups_of_non_metals_per_formula_unit": {"C6H6IN": 1, "C6H3Cl3O": 1}, "dimensions_of_bonding": 0, "is_polar": false, "nearest_neighbours_Å": {"H–N": 1.01, "H–O": 1.01, "C–H": 1.08, "C–O": 1.34, "C–C": 1.38, "C–Cl": 1.72, "C–I": 2.1}, "neighbours": {"C1": "2 C at 1.40 Å and 1 N at 1.41 Å", "C2, C3, C4, C5, C8 and C10": "1 H at 1.08 Å and 2 C at 1.38 to 1.40 Å (C–C–C 119 to 120°)", "C6": "1 O at 1.34 Å and 2 C at 1.39 Å", "C7": "2 C at 1.39 Å (121° apart) and 1 I at 2.10 Å", "C9, C11 and C12": "2 C at 1.38 to 1.40 Å (117 to 122° apart) and 1 Cl at 1.72 to 1.73 Å", "H1": "1 O at 1.01 Å, facing 1 N at 1.73 Å (O–H···N 173°)", "H2, H3, H4, H5, H7 and H9": "1 C at 1.08 Å", "H6": "1 N at 1.02 Å, facing 1 O at 2.12 Å (N–H···O 148°)", "H8": "1 N at 1.01 Å, facing 1 Cl at 2.82 Å (N–H···Cl 142°)", "O": "1 H at 1.01 Å and 1 C at 1.34 Å", "N": "2 H at 1.01 and 1.02 Å (111° apart) and 1 C at 1.41 Å", "I": "1 C at 2.10 Å", "Cl1, Cl2 and Cl3": "1 C at 1.72 to 1.73 Å"}, "lowest_mixture_of_other_formulas": [{"formula": "C", "share_of_atoms": 0.435}, {"formula": "(H3O)Cl", "space_group": "R3m", "share_of_atoms": 0.185, "formation_energy_eV_per_atom": -0.969, "structure_is_from": "the Materials Project"}, {"formula": "NH4(HCl)3Cl", "space_group": "R3c", "share_of_atoms": 0.148, "formation_energy_eV_per_atom": -0.674, "structure_is_by_analogy": true}, {"formula": "NH4Cl", "space_group": "P-43m", "share_of_atoms": 0.148, "formation_energy_eV_per_atom": -0.706, "structure_is_from": "the Materials Project"}, {"formula": "CH4", "space_group": "I-43m", "share_of_atoms": 0.046, "formation_energy_eV_per_atom": -0.258, "structure_is_from": "the Materials Project"}, {"formula": "I2", "share_of_atoms": 0.037}], "energy_above_that_mixture_meV_per_atom": 273}, "measured": ["Measured at 150 K: a = 7.083 Å, b = 9.354 Å, c = 11.456 Å, α = 84.12°, β = 79.56° and γ = 76.55° (Mukherjee et al., IUCrJ, 2014; COD 1542851). The relaxed volume is 3.8% smaller. In the measured cell, the relaxed fractional coordinates put every atom but H within 0.07 Å of its measured place, and every H within 0.27 Å. A measured place of H is often rough, above all where it was found with X-rays, which hardly see H and put it too near the atom that it is bonded to."], "notes_on_the_results": {"notes": ["DFT reaches this structure both by itself and after a learned potential has taken the relaxation's first steps. No distortion of lower symmetry was looked for, except any that an order of spins or orbitals brings, so the crystal may be unstable against one.", "The strongest bonds, judged by their lengths, form separate C₆H₆NI and C₆H₃OCl₃ groups, and the shortest contact between those is H–N at 1.73 Å. Between atoms other than H it is O–N at 2.73 Å.", "No moments survive from a start with parallel spins.", "The band gap is indirect, from the zone-boundary point k = (0, 0, 0.5) to the zone-boundary point k = (0.5, 0.5, 0.5). The least direct gap lies at the zone-boundary point k = (0, 0, 0.5). Here k is in the reciprocal axes of the conventional cell."]}, "run_times": {"relaxation_and_ground_state": ["The learned potential PET-MAD, first guess at the structure, which DFT may not use (54 atoms): 37 s on 4 vCPUs (AMD EPYC).", "r²SCAN+rVV10 single point, 3 runs (54 atoms): from 12 s (12 k-points, spin-polarised) to 17 s (18 k-points, spin-polarised) on 16 vCPUs, summing to 43 s.", "r²SCAN+rVV10 relaxation, 4 runs (54 atoms): from 14 s (18 k-points, 2 steps) to 32 s (12 k-points, 13 steps) on 16 vCPUs (AMD EPYC), summing to 98 s.", "r²SCAN+rVV10 single point with band energies, 2 runs (54 atoms, 18 k-points): 22 s (bands at 59 k-points) and 32 s (bands at 96 k-points) on 16 vCPUs (AMD EPYC).", "r²SCAN+rVV10+SOC single point with band energies (54 atoms, 12 k-points, bands at 12 k-points): 25 s on 16 vCPUs (AMD EPYC).", "Together these used 61 vCPU-minutes."]}}